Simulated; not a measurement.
{"formula": "YCuGeSe3", "space_group": "Cmcm", "property": "effective masses", "method": {"name": "r²SCAN without spin–orbit coupling or phonons, as the bare bands' conductivity masses, averaged over each edge's carriers at 300 K", "program": "The DFT code and BoltzTraP2 26.3.1"}, "notes": ["The layers lie in the ac plane.", "A carrier's mass is the harmonic mean over directions.", "The distance to the next band is the least at one k-point, among the states within 0.1 eV of the edge.", "Coordinates of k are in the reciprocal axes of the conventional cell.", "The remaining notes are on the crystal's structure and ground state.", "r²SCAN puts Cu's and Ag's filled d levels too high, so such a compound's gap is typically 0.6 to 1.1 eV too narrow, and can close."], "caution": "Some of these results are doubtful; see the notes after them.", "structure": {"cell": {"a": 3.896, "b": 13.548, "c": 10.702}, "sites": [["Y", "4a", 0, 0, 0], ["Cu", "4c", 0, 0.4633, 0.25], ["Ge", "4c", 0, 0.8096, 0.25], ["Se", "4c", 0, 0.075, 0.25], ["Se", "8f", 0, 0.3544, 0.0673]], "relaxed_in": "r²SCAN", "starting_structure": "a calculated one from the Open Quantum Materials Database"}, "values": {"electron_mass_mₑ": 0.43, "electron_masses_by_direction_mₑ": {"along b": 0.26, "along a": 0.49, "along c": 0.88}, "electron_mass_within_layers_mₑ": 0.63, "electron_density_of_states_mass_mₑ": 0.74, "effective_density_of_conduction_states_at_300_K_per_cm3": 1.6e+19, "conduction_bottom_at": "near k = (0.28, 1, 0)", "distance_to_the_next_conduction_band_eV": 0.52, "hole_mass_mₑ": 0.86, "hole_masses_by_direction_mₑ": {"along a": 0.38, "along c": 1.2, "along b": 41}, "hole_mass_within_layers_mₑ": 0.58, "hole_density_of_states_mass_mₑ": 2.0, "effective_density_of_valence_states_at_300_K_per_cm3": 6.9e+19, "valence_top_at": "zone-boundary point k = (0, 1, 0)", "distance_to_the_next_valence_band_eV": 0.21}, "ground_state": {"method": "r²SCAN", "program": "dft", "energy_above_hull_meV_per_atom": 146, "magnetic_order": "none"}, "notes_on_the_results": {"notes": ["The gap of these bands, 0.51 eV, is well under HSE06's with spin–orbit coupling, 0.92, so a light band's mass is probably too light.", "The remaining notes are on the crystal's structure and ground state.", "The crystal's relaxation moved far from the starting structure."], "on_the_method": {"known_error": "These bands' gap is far from HSE06's, which our tests don't cover, and a light band's mass can then be off by a factor of two or more."}}, "run_times": {"this_property": ["r²SCAN single point with band energies, 2 runs (12 atoms, 96 k-points): 14 s (bands at 1 k-point) and 23 s (bands at 48 k-points) on 4 vCPUs (AMD EPYC).", "r²SCAN single point with band energies, 5 runs (12 atoms, 96 k-points): from 12 s (bands at 250 k-points) to 29 s (bands at 320 k-points) on 16 vCPUs (AMD EPYC), summing to 1.7 min.", "BoltzTraP2, band interpolation and Boltzmann transport (12 atoms, 6 bands, 714 irreducible k-points): 14 s on 4 vCPUs (AMD EPYC).", "Together these used 30 vCPU-minutes."]}}